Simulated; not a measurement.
{"material": "amorphous Zr₀.₇Lu₀.₃O₁.₈₅ on GaN", "family": "amorphous insulators on GaN and silicon carbide", "design": {"channel": "GaN", "host": "Zr", "guest": "Lu", "share": 0.3, "nitrogen": 0}, "what": "one cell of amorphous Zr₀.₇Lu₀.₃O₁.₈₅", "formula": "Lu10Zr24O63", "method": "Quenched from the melt with the learned potential PET-MAD, which also gave the vibrations, and relaxed with its cell in r²SCAN (our DFT code). The gap with vibrations is from one snapshot, so its difference from the gap at rest is noisy. A gap is at Γ. It passes over one filled level for every 20 anions, and up to as many empty ones that are spread over fewer than ten atoms. The optical permittivity is from r²SCAN in VASP.", "check_against_measurements": {"summary": "Barriers for holes were compared with 18 photoemission values from three groups, mostly of simple oxides on GaN. A change of insulator within one group's values was 0.63 eV off, against 1.03 eV for predicting no change, but among the metal oxides alone it was hardly better than predicting no change. Barriers for electrons failed the same check (1.6 eV off, no better than no change), and oxynitrides, the interface's own dipole and the other properties are unchecked.", "properties": {"barrier for holes": {"bar": "missed, with an error in a change of 0.63 eV, where 0.5 was allowed and predicting no change gives 1.03", "least_change_taken_as_resolved": "0.65 eV"}}, "failed": {"barrier for electrons": "an error in a change of 1.63 eV, against a bar of 0.50 and 1.60 for predicting no change"}}, "known_limit": "Against 12 measured cases on GaN and SiC, ten of this method's conduction edges were within about 0.8 eV, as often high as low. MgO's was about 3 eV too low, and that of an oxide of Al and Ti 1.5 eV too high. So a change in the barrier for electrons between insulators was no better than predicting none.", "caveats": ["By our own rule, a cell is partly crystallised if its cations' strongest Bragg peak is over half a perfect crystal's. Glassy ones have 0.15 to 0.4 of it, and some lie between.", "The hybrid's gaps of these glasses can miss those of real films by about 2 eV either way. Silica's is 9.9 eV against a measured 8.9 (Afanas'ev and Stesmans, 2000), and MgO's barriers on GaN are 2.3 eV for holes and 0.1 for electrons, against a measured 1.2 and 2.8 (Supardan and colleagues, 2019)."], "quench_ps": 14.1, "partly_crystallised": false, "density_g_cm3": 6.437, "optical_permittivity_zz": 4.247, "gap_ev": {"r2scan": 4.038, "hse06": 5.156, "dielectric_dependent_pbe0": 5.784, "dielectric_dependent_pbe0_with_vibrations": 5.676}, "cations": {"Lu": {"anions_around": 7.0, "median_bond_angstrom": 2.255}, "Zr": {"anions_around": 6.25, "median_bond_angstrom": 2.124}}, "largest_force_left_ev_angstrom": 0.023, "structure_from_learned_potential": {"lattice_angstrom": [[10.896, 0.0, 0.0], [0.0, 10.896, 0.0], [0.0, 0.0, 10.896]], "sites_fractional": [["Zr", 0.5131, 0.8248, 0.9365], ["O", 0.1684, 0.5645, 0.0511], ["Zr", 0.3856, 0.1659, 0.0011], ["O", 0.9521, 0.6894, 0.997], ["O", 0.439, 0.6201, 0.4447], ["O", 0.8535, 0.9432, 0.5517], ["Lu", 0.5854, 0.7629, 0.4608], ["Lu", 0.2532, 0.9131, 0.73], ["Zr", 0.4182, 0.2155, 0.2805], ["Zr", 0.3813, 0.368, 0.7713], ["Zr", 0.6096, 0.4297, 0.0326], ["Zr", 0.8967, 0.5762, 0.3745], ["Zr", 0.7025, 0.077, 0.4889], ["O", 0.5363, 0.5471, 0.1345], ["O", 0.7136, 0.9038, 0.3614], ["O", 0.2891, 0.2723, 0.1567], ["O", 0.8083, 0.4216, 0.3174], ["O", 0.4382, 0.4516, 0.6161], ["Lu", 0.9582, 0.5014, 0.9329], ["O", 0.5728, 0.69, 0.6504], ["O", 0.2799, 0.503, 0.2756], ["O", 0.2574, 0.7546, 0.6057], ["O", 0.4046, 0.9955, 0.8963], ["O", 0.6153, 0.8248, 0.0958], ["Zr", 0.9099, 0.2769, 0.4135], ["O", 0.3119, 0.5414, 0.8078], ["Zr", 0.9034, 0.8813, 0.3768], ["O", 0.0464, 0.9251, 0.2508], ["O", 0.4757, 0.2191, 0.8386], ["Zr", 0.7708, 0.2856, 0.7225], ["O", 0.3873, 0.7677, 0.8055], ["O", 0.6237, 0.1782, 0.6381], ["O", 0.8873, 0.0838, 0.3446], ["O", 0.5143, 0.2702, 0.0925], ["O", 0.0459, 0.3496, 0.0244], ["Zr", 0.2463, 0.6807, 0.9297], ["O", 0.1375, 0.9817, 0.5807], ["O", 0.6682, 0.7167, 0.8871], ["O", 0.8457, 0.889, 0.0368], ["O", 0.5473, 0.0946, 0.3633], ["Zr", 0.7742, 0.7161, 0.0658], ["O", 0.9769, 0.7302, 0.4635], ["O", 0.2611, 0.2787, 0.6605], ["O", 0.8761, 0.9675, 0.8023], ["Lu", 0.7498, 0.8526, 0.7108], ["O", 0.1658, 0.8298, 0.0395], ["O", 0.369, 0.044, 0.6335], ["Lu", 0.4026, 0.6581, 0.2331], ["O", 0.6814, 0.0732, 0.1192], ["O", 0.8125, 0.4414, 0.8158], ["Zr", 0.2518, 0.9377, 0.2017], ["O", 0.9537, 0.4408, 0.5053], ["O", 0.9372, 0.1162, 0.0211], ["O", 0.2005, 0.5246, 0.5545], ["O", 0.4991, 0.3749, 0.3495], ["O", 0.1245, 0.7705, 0.8062], ["O", 0.0553, 0.5239, 0.767], ["Zr", 0.2377, 0.1273, 0.5184], ["O", 0.5545, 0.4657, 0.8608], ["O", 0.7182, 0.253, 0.4192], ["O", 0.6331, 0.9563, 0.8476], ["O", 0.48, 0.8263, 0.3063], ["Zr", 0.5837, 0.9629, 0.2297], ["O", 0.6899, 0.429, 0.615], ["Zr", 0.0058, 0.1026, 0.191], ["Zr", 0.7648, 0.0479, 0.9645], ["Zr", 0.6955, 0.5714, 0.7478], ["O", 0.0681, 0.2103, 0.5205], ["Lu", 0.0887, 0.3775, 0.6426], ["Zr", 0.0879, 0.195, 0.9199], ["O", 0.0305, 0.5316, 0.2538], ["Lu", 0.0728, 0.6709, 0.6364], ["O", 0.1639, 0.0806, 0.0882], ["Lu", 0.0703, 0.7084, 0.1714], ["O", 0.6081, 0.9404, 0.5936], ["Lu", 0.0116, 0.881, 0.9273], ["O", 0.2372, 0.7682, 0.2603], ["O", 0.27, 0.0573, 0.3446], ["Zr", 0.5185, 0.0647, 0.7358], ["O", 0.2589, 0.2704, 0.9096], ["O", 0.7106, 0.614, 0.4198], ["O", 0.3867, 0.7353, 0.0421], ["O", 0.9836, 0.2483, 0.7738], ["O", 0.8477, 0.1843, 0.5829], ["O", 0.1164, 0.0321, 0.8278], ["Zr", 0.3867, 0.6397, 0.6546], ["O", 0.7263, 0.2049, 0.8756], ["O", 0.4158, 0.0384, 0.151], ["O", 0.7746, 0.5255, 0.0444], ["Zr", 0.3347, 0.4573, 0.4462], ["Zr", 0.1529, 0.4054, 0.1719], ["Lu", 0.984, 0.0643, 0.6618], ["O", 0.8699, 0.7296, 0.2441], ["O", 0.8372, 0.6788, 0.6984], ["O", 0.3017, 0.2766, 0.4142], ["O", 0.0367, 0.2692, 0.2656], ["Zr", 0.6533, 0.4286, 0.4301]]}, "structure_after_r2scan": {"lattice_angstrom": [[11.109, 0.171, -0.098], [0.171, 10.772, -0.083], [-0.098, -0.083, 10.669]], "sites_fractional": [["Zr", 0.5136, 0.8295, 0.9405], ["O", 0.1917, 0.5628, 0.0658], ["Zr", 0.3684, 0.159, 0.9974], ["O", 0.965, 0.695, 0.0117], ["O", 0.4367, 0.6188, 0.4511], ["O", 0.8518, 0.9481, 0.5604], ["Lu", 0.5795, 0.7639, 0.4679], ["Lu", 0.2473, 0.9186, 0.7349], ["Zr", 0.4501, 0.2294, 0.2637], ["Zr", 0.3832, 0.3679, 0.7732], ["Zr", 0.6204, 0.4179, 0.022], ["Zr", 0.8886, 0.5761, 0.3684], ["Zr", 0.6995, 0.0845, 0.4996], ["O", 0.5343, 0.5244, 0.1386], ["O", 0.7076, 0.9046, 0.3754], ["O", 0.2962, 0.272, 0.1464], ["O", 0.8042, 0.4205, 0.3101], ["O", 0.4469, 0.4476, 0.6198], ["Lu", 0.9589, 0.5074, 0.929], ["O", 0.5617, 0.6854, 0.6496], ["O", 0.273, 0.4832, 0.2986], ["O", 0.2573, 0.7607, 0.6083], ["O", 0.3865, 0.9922, 0.8829], ["O", 0.6259, 0.8225, 0.0998], ["Zr", 0.9062, 0.2748, 0.4016], ["O", 0.309, 0.5375, 0.8112], ["Zr", 0.8944, 0.8828, 0.3729], ["O", 0.0085, 0.9005, 0.2173], ["O", 0.4702, 0.2149, 0.8435], ["Zr", 0.7748, 0.277, 0.741], ["O", 0.3886, 0.7592, 0.8153], ["O", 0.6219, 0.1808, 0.649], ["O", 0.9163, 0.0787, 0.3517], ["O", 0.5168, 0.2622, 0.0875], ["O", 0.0474, 0.3549, 0.0206], ["Zr", 0.2567, 0.6803, 0.9389], ["O", 0.1339, 0.9783, 0.5747], ["O", 0.6559, 0.7205, 0.8808], ["O", 0.8326, 0.8831, 0.9439], ["O", 0.5443, 0.0942, 0.3695], ["Zr", 0.7818, 0.7228, 0.0528], ["O", 0.98, 0.7304, 0.4535], ["O", 0.2713, 0.2972, 0.6268], ["O", 0.8244, 0.0735, 0.7827], ["Lu", 0.7576, 0.8785, 0.7412], ["O", 0.1793, 0.8246, 0.0581], ["O", 0.36, 0.0438, 0.6243], ["Lu", 0.4006, 0.6241, 0.2502], ["O", 0.7089, 0.0598, 0.1457], ["O", 0.8161, 0.4469, 0.8093], ["Zr", 0.2967, 0.8954, 0.1974], ["O", 0.9561, 0.4422, 0.4967], ["O", 0.9528, 0.0941, 0.0348], ["O", 0.2038, 0.5289, 0.5597], ["O", 0.4947, 0.3831, 0.3602], ["O", 0.1313, 0.7745, 0.8205], ["O", 0.0498, 0.5362, 0.7625], ["Zr", 0.2298, 0.1151, 0.4998], ["O", 0.5534, 0.4596, 0.8556], ["O", 0.7131, 0.2474, 0.3992], ["O", 0.6183, 0.9771, 0.8713], ["O", 0.467, 0.829, 0.3006], ["Zr", 0.5896, 0.9599, 0.2325], ["O", 0.695, 0.4215, 0.6134], ["Zr", 0.0563, 0.0837, 0.2106], ["Zr", 0.7707, 0.0756, 0.9761], ["Zr", 0.6973, 0.5793, 0.7388], ["O", 0.0699, 0.2114, 0.5193], ["Lu", 0.0856, 0.3828, 0.6412], ["Zr", 0.0824, 0.1941, 0.9231], ["O", 0.0231, 0.5272, 0.2489], ["Lu", 0.0824, 0.6799, 0.6311], ["O", 0.1834, 0.0789, 0.0597], ["Lu", 0.0755, 0.7049, 0.1888], ["O", 0.6078, 0.9387, 0.6086], ["Lu", 0.0271, 0.893, 0.9554], ["O", 0.2418, 0.7503, 0.2815], ["O", 0.2105, 0.0285, 0.3165], ["Zr", 0.5091, 0.062, 0.7318], ["O", 0.2476, 0.261, 0.8843], ["O", 0.7072, 0.6144, 0.4263], ["O", 0.3919, 0.7521, 0.0626], ["O", 0.9848, 0.2605, 0.771], ["O", 0.8424, 0.202, 0.5729], ["O", 0.0899, 0.0252, 0.8187], ["Zr", 0.3844, 0.6377, 0.6508], ["O", 0.7281, 0.2531, 0.9299], ["O", 0.4299, 0.0355, 0.1477], ["O", 0.7724, 0.5391, 0.0315], ["Zr", 0.3299, 0.4197, 0.4699], ["Zr", 0.1551, 0.4017, 0.1773], ["Lu", 0.9804, 0.0764, 0.6488], ["O", 0.8516, 0.7287, 0.2414], ["O", 0.8248, 0.6943, 0.6974], ["O", 0.315, 0.2438, 0.3922], ["O", 0.0444, 0.2663, 0.2649], ["Zr", 0.6547, 0.4297, 0.4317]]}, "run_times": ["r²SCAN and HSE06 on the channel's crystal in our DFT code (4 atoms): 11 s on 16 vCPUs (Intel Xeon).", "melt, quench and vibrations of the glass with PET-MAD, 6 runs (97 atoms): 1,936 to 2,027 s each on 4 vCPUs (AMD EPYC).", "r²SCAN relaxation of the glass in our DFT code, 6 runs (97 atoms): 131 to 505 s each on 16 vCPUs (AMD EPYC, Intel Xeon).", "levels of the glass in our DFT code, once with HSE06 and twice with dielectric-dependent PBE0, 6 runs (97 atoms): 249 to 552 s each on 16 vCPUs (AMD EPYC, Intel Xeon).", "melt and quench of the insulator on the channel with PET-MAD, 10 runs (291 atoms): 719 to 1,577 s each on 16 vCPUs (AMD EPYC, Intel Xeon).", "r²SCAN relaxation of the stack in our DFT code, 10 runs (381 atoms): 461 to 874 s each on 16 vCPUs (AMD EPYC, Intel Xeon)."]}